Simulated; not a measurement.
{"formula": "Rb3Co2F9", "space_group": "C2", "property": "Bader charges", "method": {"name": "r²SCAN+U (U = 2.3 eV on Co), with Bader's analysis of the density", "program": "our DFT code", "known_error": "In our tests on over 100 crystals, our DFT code's and VASP's mean charges of an element differed by 0.01 e in the median, and by about 0.3 e at most, in perchlorates, where our DFT code's match a calculation with all the electrons."}, "notes": ["Sites are numbered by element in the order of the structure's list, and are given only where an element's atoms differ by 0.05 e or more.", "A Bader charge is not an oxidation state: in a salt it's usually smaller, and in an alloy it also counts how the atoms share the space.", "Our own script averages the atoms' charges, and gives any maximum of the density on a bond between two like atoms of a non-metal or metalloid to those atoms.", "The remaining notes are on the crystal's structure and ground state.", "In our tests on five chlorides and bromides, the gap in r²SCAN with a U was up to 1.5 eV too narrow. We have tested no fluoride, whose gap may be several eV too narrow.", "r²SCAN+U can choose the wrong magnetic order, or give one to a crystal that really has none.", "With a U, an order of the d orbitals can distort a crystal far more than it really does."], "values": {"mean_charges_e": {"Rb": 0.92, "Co": 1.95, "F": -0.74}, "charges_of_unlike_sites_e": {"F1": -0.78, "F2": -0.7, "F3": -0.73, "F4": -0.72, "F5": -0.78}, "mean_basin_volumes_Å3": {"Rb": 23.6, "Co": 7.4, "F": 14.7}}, "structure": {"cell": {"a": 10.148, "b": 5.84, "c": 7.43, "beta": 90.15}, "sites": [["Rb", "2a", 0, 0, 0], ["Rb", "4c", 0.1663, 0.5111, 0.6377], ["Co", "4c", 0.1668, 0.5047, 0.1556], ["F", "2a", 0, 0.502, 0], ["F", "4c", 0.0884, 0.2797, 0.2881], ["F", "4c", 0.0913, 0.7366, 0.2951], ["F", "4c", 0.18, 0.0131, 0.7104], ["F", "4c", 0.2462, 0.7403, 0.9949]], "relaxed_in": "r²SCAN+U (U = 2.3 eV on Co)", "starting_structure": "a calculated one from the Alexandria database"}, "ground_state": {"method": "r²SCAN+U", "program": "our DFT code", "energy_above_hull_meV_per_atom": 27, "magnetic_order": "antiferromagnetic"}, "notes_on_the_results": {"notes": ["The remaining notes are on the crystal's structure and ground state.", "The crystal's relaxation began in space group P-3m1 with 14 atoms in the primitive cell, and didn't keep that symmetry."]}, "run_times": {"this_property": ["Our DFT code, r²SCAN+U single point with Bader charges (14 atoms, 180 k-points, spin-polarised): 2.2 min on 16 vCPUs (Intel Xeon)."]}}